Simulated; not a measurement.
{"material": "amorphous Si₈₉B₁₁ oxide", "family": "silicate glasses and oxynitrides", "design": {"base": "Si", "second": "B", "second_percent": 11, "third": null, "third_percent": 0, "fourth": null, "fourth_percent": 0, "nitrogen": 0}, "nominal_atomic_percent": {"B": 3.74, "O": 66.04, "Si": 30.22}, "method": "The learned potential PET-MAD-S 1.6 cooled 6 melts of about 101 atoms (starting temperature 4500 K) at 120 K/ps, with its pressure corrected to DFT's, to 45% of their starting temperature, and then to 300 K in a few ps. r²SCAN+rVV10 then relaxed each glass's atoms and volume at 0 K. Springs kept the hot anions from pairing. So fast a quench leaves more disorder than a real glass has, and the composition may really crystallise or unmix. VASP then calculated the cells in r²SCAN+rVV10 at one k-point, without spin. A cell counts as relaxed if no force is over 0.15 eV/Å. A learned potential proposes how the ions follow a strain or a field, and directions in which it slides are pinned. That can leave one cell's modulus a fifth too high. The moduli are Voigt's averages, an upper bound. Neighbours are counted within 1.32 times the cation's usual distance to its three nearest anions, and their means are over the cations. The mean bond length averages each kind of bond's median. The formation energy is from the elements' crystals and molecules, whose runs had their own cutoff and k-meshes, with no correction. The electrons' responses are plain r²SCAN's. The spectrum is of independent electrons on a finer mesh, with the empty bands raised by HSE06's shift. Tauc's line is fitted where α is 30,000 to 200,000 per cm, and no gap is given where it ends well below the cells' lowest transitions. The index is at 633 nm, from ε∞ in a finite field, with that spectrum's dispersion.", "check_against_measurements": {"summary": "Against measurements on dense films and bulk glasses of oxides and oxynitrides, this method's mean error, and its root-mean-square error in a change, were: density 1% low and 5% (45 cases); Young's modulus 18% low and 21% (29 cases); index 1% high and 3% (34 cases); dielectric constant κ 3% low and 37% (76 cases); Tauc gap 13% low and 23% (31 cases, and 1 with no value). Over amorphous materials of all sorts, they were 1% high and 2% for 50 bond lengths, and 1% high and 13% for 53 coordination numbers. No formation energy or thermal conductivity was compared.", "properties": {"density": {"bar": "met", "least_change_taken_as_resolved": "12%"}, "Young's modulus": {"bar": "missed, with an error in a change of 21% (23% among films), against a bar of 11% and 64% for predicting no change", "least_change_taken_as_resolved": "26%"}, "refractive index": {"bar": "missed, with an error in a change of 4.1% among films, against a bar of 3.5% and 19% for predicting no change", "least_change_taken_as_resolved": "7%"}, "dielectric constant κ": {"bar": "missed, with an error in a change of 37% (45% among films), against a bar of 15% and 90% for predicting no change", "least_change_taken_as_resolved": "57%"}, "Tauc gap": {"bar": "missed, with an error in a change of 23%, against a bar of 9% and 39% for predicting no change", "least_change_taken_as_resolved": "26%"}, "mean bond length": {"bar": "missed, with an error in a change of 2.7% among films, against a bar of 2% and 22% for predicting no change", "least_change_taken_as_resolved": "4%"}, "mean coordination number": {"bar": "missed, with an error in a change of 13% (15% among films), against a bar of 10% and 69% for predicting no change", "least_change_taken_as_resolved": "17%"}}}, "density_g_per_cm3": {"mean": 2.156, "standard_error": 0.04, "cells": 6}, "youngs_modulus_gpa": {"mean": 57.407, "standard_error": 3.066, "cells": 6}, "refractive_index": {"mean": 1.454, "standard_error": 0.013, "cells": 4}, "static_dielectric_constant": {"mean": 3.633, "standard_error": 0.132, "cells": 4}, "tauc_gap_ev": {"mean": 8.125, "standard_error": 0.189, "cells": 4}, "mean_coordination": {"mean": 3.898, "standard_error": 0.01, "cells": 6}, "mean_bond_length_angstrom": {"mean": 1.6, "standard_error": 0.002, "cells": 6}, "formation_energy_ev_per_atom": {"mean": -2.913, "standard_error": 0.009, "cells": 6}, "reuss_lower_bound_on_youngs_modulus_gpa": 40.941, "neighbours": {"B": {"O": {"number": 3.0, "median_distance_angstrom": 1.371}}, "O": {"B": {"number": 0.165, "median_distance_angstrom": 1.371}, "Si": {"number": 1.837, "median_distance_angstrom": 1.621}}, "Si": {"O": {"number": 4.005, "median_distance_angstrom": 1.621}}}, "spectrum": {"note": "Near and below the gap it includes the defect states that so fast a quench leaves.", "photon_energy_ev": [7.1, 7.6, 8.1, 8.6, 9.1, 9.6, 10.1, 10.6, 11.1], "epsilon_2": [0.004, 0.01, 0.044, 0.108, 0.232, 0.562, 0.975, 1.173, 1.478]}, "notes_on_the_results": {"remarks": ["HSE06's highest filled and lowest empty levels at Γ, which may be a defect's, lie 7.32, 7.11, 7.35, 6.06 eV apart in the cells. It puts the six levels on each side of the gap 1.13 eV further apart, on average, than r²SCAN does.", "Tauc's line is fitted to the cells' mean r²SCAN spectrum of independent electrons, raised by that much, where α is 30,000 to 200,000 cm⁻¹. α first reaches 10,000 cm⁻¹ at 8.10 eV and 100,000 cm⁻¹ at 9.35 eV.", "The cells' own indices are 1.440, 1.427, 1.464, 1.486, and those cells' mean density is 2.147 g/cm³."]}, "run_times": ["melt and quench on the learned potential PET-MAD-S 1.6 (with VASP's single points, to correct its pressure), 6 runs (98 to 103 atoms): 2,919 to 8,096 s each on 4 vCPUs (AMD EPYC, Intel Xeon).", "r²SCAN+rVV10 relaxation in VASP, 6 runs (98 to 103 atoms): 263 to 669 s each on 16 vCPUs (AMD EPYC, Intel Xeon).", "r²SCAN response to a field in VASP, 4 runs (100 to 103 atoms): 1,562 to 2,490 s each on 16 vCPUs (AMD EPYC).", "r²SCAN response to a field in VASP (again, by damped steps, as the Born charges had missed their sum rule), 4 runs (100 to 103 atoms): 1,241 to 2,941 s each on 16 vCPUs (AMD EPYC, Intel Xeon).", "r²SCAN+rVV10 force constants in VASP, 4 runs (100 to 103 atoms): 507 to 812 s each on 16 vCPUs (AMD EPYC, Intel Xeon).", "r²SCAN+rVV10 elastic constants in VASP, 6 runs (98 to 103 atoms): 708 to 1,563 s each on 16 vCPUs (AMD EPYC).", "HSE06 levels in VASP, 4 runs (100 to 103 atoms): 151 to 176 s each on 16 vCPUs (AMD EPYC, Intel Xeon).", "r²SCAN optical spectrum in VASP, 4 runs (100 to 103 atoms): 346 to 772 s each on 16 vCPUs (AMD EPYC, Intel Xeon)."]}